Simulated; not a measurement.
{"material": "amorphous SiO₂/largely crystalline HfO₂ with an oxide layer of 75% Pb and 25% Sm", "family": "dipole layers between amorphous silica and largely crystalline hafnia", "design": {"dopant": "Pb", "codopant": "Sm", "share": 25}, "added_cations_1e14_per_cm2": {"Pb": 5.44, "Sm": 1.81}, "method": "Learned potentials made this structure. NEP89 quenched the two films, and PET-MAD relaxed them, and then, with every mass set to 25 u, melted the middle of the stack at 5000 K, held it at 3200 K for 4.5 ps, cooled it to 1400 K in 9 ps and then to 100 K, and relaxed it. r²SCAN in our DFT code at 500 eV (PAW, Γ point, dipole correction) then relaxed it for up to 12 steps, towards 0.12 eV/Å. Atoms tagged 0 stayed where the potentials put them, and those tagged 2 moved as one body. The undoped stacks' and crystalline oxides' values were calculated beforehand in our DFT code, with the same PAW files. A threshold shift is the vacuum step of a blank, which is the same stack with a layer of HfO₂, less this stack's. The learned potential is poor for open 4f shells, so it melted Y in place of Sm, and only the DFT relaxation tells the two apart. There Sm is trivalent, with its 4f electrons held in the core, so their levels are left out of the gap.", "check_against_measurements": "This method missed its check: for six elements, differences between mean shifts were 0.32 V off, where 0.25 was allowed and predicting no change gives 0.44. That supports a large change's direction, and not its size. The other quantities are unchecked. No measured shift was compared for Pb. No measured shift was compared for Sm.", "limits": "There is no silicon channel, gate metal or fixed charge, and the layer was put at the interface by hand. The potentials have no explicit long-range electrostatics. PET-MAD's energies favour large dipoles more than r²SCAN's do, so it probably exaggerates differences between layers. The slab's free faces can set its gap. The melt's height is fixed by an assumed volume for each oxide, which the added thickness mostly repeats.", "note": "This is one small glass. Its step scatters from glass to glass by 0.6 to 1.2 V, depending on the layer, so only the mean of many is a prediction. A state's shares are as our DFT code divides it among the atoms, and another division would give other shares.", "caution": "Some of these results are doubtful; see the notes after them.", "zero_of_the_shifts": "The blank only adds HfO₂ to HfO₂, which should shift nothing, yet its vacuum step lies 0.26 ± 0.05 V from that of the stack with no layer, for an unknown cause. So the zero of these shifts is unsure by about that much, and those from the blank were mostly more negative than the measured ones.", "threshold_shift_of_all_cells_V": {"mean": -0.701, "standard_error": 0.072, "cells": 126, "mean_from_the_stack_with_no_layer": -0.436}, "r2SCAN": {"vacuum_step_hafnia_less_silica_eV": -0.668, "slab_gap_eV": 3.304, "highest_filled_state_shares": {"O": 0.72, "Si": 0.0, "Hf": 0.04, "Pb": 0.23, "Sm": 0.01}, "lowest_empty_state_shares": {"O": 0.41, "Si": 0.0, "Hf": 0.05, "Pb": 0.53, "Sm": 0.01}, "threshold_shift_V": -0.216, "largest_force_left_eV_per_angstrom": 0.112, "dopants": {"Pb": {"effective_coordination_number": 3.59, "oxygen_bond_angstrom": 2.364, "share_of_its_oxygens_on_Si": 0.11, "share_of_its_oxygens_on_Hf": 0.79}, "Sm": {"effective_coordination_number": 4.8, "oxygen_bond_angstrom": 2.299, "share_of_its_oxygens_on_Si": 0.18, "share_of_its_oxygens_on_Hf": 0.64}}, "Si_O_Si_bridges": 48, "oxygens_on_one_Si": 1, "O_O_bonds": 0}, "structure_from_the_learned_potentials": {"cell_angstrom": [10.5, 10.5, 30.0], "elements": "O Si O O O O Si O O O Si O O Si O O Si Si Si O O Si O O O Si Si O Si O O O Si O O Si Si O O Si O Si O Si O O O O Si Si O O Si O O Si O O Si O O O O O O O Si O O O Si O O O Hf O O O O O Hf O O Hf O O Hf O O O Hf O O O Hf O O O Hf O Hf O O O O O O O O O O O Hf O O Hf Hf Hf O O Hf O O Hf Hf Hf Hf Hf Hf Hf O O O Hf Hf Hf O O O O O O Hf O O Pb O O Pb Pb Sm O O Pb O Pb Pb O O Sm O", "tags": "01001000101100110111010010110011010010011000100000010010000101110110111111221222111211221221211221211122211212222211212222212122211111112111121211111111111111111", "positions_angstrom": [[7.891, 5.193, 6.558], [9.327, 1.842, 10.62], [6.822, 0.282, 8.288], [1.609, 0.13, 8.239], [1.895, 1.512, 10.515], [0.536, 1.276, 6.117], [8.693, 3.921, 7.223], [8.406, 7.182, 8.26], [6.807, 5.424, 16.942], [0.491, 7.145, 8.152], [8.796, 4.706, 10.331], [7.806, 1.732, 10.106], [2.058, 3.404, 5.609], [9.74, 7.282, 9.198], [9.67, 6.108, 10.358], [7.062, 8.922, 10.159], [4.563, 2.6, 8.497], [2.366, 8.158, 11.497], [3.238, 5.15, 12.152], [7.289, 5.018, 10.856], [5.439, 8.671, 7.992], [9.94, 9.421, 11.373], [3.94, 5.146, 5.47], [1.858, 6.798, 5.879], [2.818, 7.859, 9.965], [4.308, 0.776, 6.168], [6.002, 5.967, 11.225], [0.924, 8.894, 11.84], [6.03, 9.64, 9.142], [7.02, 7.79, 6.086], [6.049, 9.788, 12.405], [4.018, 1.148, 12.145], [7.302, 1.797, 8.554], [9.82, 8.754, 9.893], [4.41, 7.724, 5.724], [0.564, 7.515, 6.556], [7.115, 8.702, 11.767], [9.622, 7.086, 5.928], [4.414, 2.258, 5.42], [3.181, 2.223, 11.22], [9.774, 0.557, 11.535], [1.221, 1.483, 9.041], [6.127, 2.892, 8.595], [3.434, 6.524, 6.206], [4.907, 5.255, 12.182], [3.928, 3.719, 7.543], [5.436, 10.142, 5.811], [4.317, 1.161, 7.76], [8.194, 6.815, 6.679], [3.628, 3.622, 5.954], [8.135, 2.38, 7.27], [3.037, 5.294, 10.399], [0.884, 2.815, 6.538], [3.536, 6.479, 7.816], [10.138, 1.574, 9.257], [1.424, 10.497, 6.617], [8.848, 4.271, 8.783], [2.868, 0.084, 5.88], [5.616, 8.594, 6.375], [9.463, 3.409, 11.146], [0.703, 9.109, 6.298], [6.613, 7.209, 12.102], [2.83, 3.469, 12.154], [4.849, 10.22, 10.101], [10.112, 3.799, 6.449], [4.089, 2.675, 9.999], [3.623, 6.488, 9.455], [1.507, 2.741, 8.054], [5.223, 6.544, 9.906], [2.419, 1.343, 15.408], [4.625, 10.2, 11.706], [3.504, 9.121, 12.164], [10.104, 8.726, 20.982], [2.757, 8.702, 20.465], [10.054, 0.675, 23.051], [8.306, 10.058, 22.764], [9.098, 3.428, 16.209], [6.554, 9.736, 24.576], [8.305, 7.335, 22.572], [8.302, 2.085, 22.564], [1.124, 8.024, 17.1], [8.556, 0.845, 18.805], [4.683, 3.898, 19.42], [4.803, 8.589, 24.153], [10.332, 9.654, 17.173], [6.618, 8.298, 16.549], [1.303, 8.591, 24.157], [1.302, 4.812, 22.766], [4.886, 6.322, 18.753], [4.803, 10.059, 22.761], [8.303, 3.336, 24.15], [6.731, 3.595, 20.84], [8.304, 4.81, 22.764], [1.214, 0.598, 19.076], [8.611, 7.321, 20.503], [3.054, 2.044, 24.52], [3.058, 7.295, 24.529], [1.949, 3.571, 19.422], [6.553, 5.924, 23.055], [3.092, 1.169, 20.896], [7.195, 3.521, 16.528], [1.934, 8.044, 15.231], [4.801, 4.811, 22.765], [6.55, 7.296, 24.524], [6.552, 2.044, 24.518], [3.019, 6.122, 20.856], [8.666, 8.867, 12.25], [4.8, 7.336, 22.569], [10.395, 7.821, 18.842], [4.801, 2.085, 22.564], [10.05, 2.042, 24.523], [1.303, 10.06, 22.764], [3.053, 0.675, 23.049], [1.3, 7.338, 22.574], [5.018, 9.126, 19.429], [8.222, 2.176, 20.322], [8.305, 8.588, 24.155], [3.129, 4.96, 18.664], [3.052, 9.737, 24.576], [1.3, 2.087, 22.567], [4.802, 3.336, 24.15], [10.055, 9.735, 24.58], [10.051, 7.293, 24.532], [1.22, 7.329, 20.421], [10.053, 5.926, 23.058], [1.097, 2.132, 20.451], [1.302, 3.338, 24.152], [6.555, 0.673, 23.049], [3.052, 5.926, 23.057], [9.866, 9.92, 19.306], [10.164, 6.066, 20.964], [9.906, 3.22, 19.949], [6.538, 0.961, 20.87], [6.486, 4.936, 19.34], [4.583, 7.487, 20.43], [4.984, 2.199, 20.454], [6.552, 4.484, 24.578], [6.526, 6.491, 20.84], [9.941, 0.883, 20.956], [3.139, 4.418, 16.809], [2.747, 9.432, 17.434], [10.052, 4.483, 24.58], [3.253, 10.256, 19.202], [3.051, 4.484, 24.58], [8.04, 8.729, 19.13], [0.987, 6.288, 14.178], [7.245, 3.157, 18.472], [5.679, 2.911, 15.445], [6.518, 10.251, 18.015], [10.201, 4.527, 18.012], [3.601, 3.268, 15.057], [2.387, 6.732, 12.274], [4.568, 1.187, 18.766], [5.089, 6.796, 16.307], [10.246, 6.731, 16.347], [3.429, 9.856, 15.262], [0.55, 1.309, 16.699], [8.325, 5.905, 18.995], [2.969, 5.07, 13.873], [8.382, 7.345, 17.289], [2.026, 6.689, 18.467]]}, "structure_after_r2SCAN": {"cell_angstrom": [10.5, 10.5, 30.0], "elements": "O Si O O O O Si O O O Si O O Si O O Si Si Si O O Si O O O Si Si O Si O O O Si O O Si Si O O Si O Si O Si O O O O Si Si O O Si O O Si O O Si O O O O O O O Si O O O Si O O O Hf O O O O O Hf O O Hf O O Hf O O O Hf O O O Hf O O O Hf O Hf O O O O O O O O O O O Hf O O Hf Hf Hf O O Hf O O Hf Hf Hf Hf Hf Hf Hf O O O Hf Hf Hf O O O O O O Hf O O Pb O O Pb Pb Sm O O Pb O Pb Pb O O Sm O", "tags": "01001000101100110111010010110011010010011000100000010010000101110110111111221222111211221221211221211122211212222211212222212122211111112111121211111111111111111", "positions_angstrom": [[7.891, 5.193, 6.558], [9.316, 1.861, 10.625], [6.822, 0.282, 8.288], [1.609, 0.13, 8.239], [1.911, 1.506, 10.506], [0.536, 1.276, 6.117], [8.693, 3.921, 7.223], [8.406, 7.182, 8.26], [6.193, 5.383, 16.561], [0.491, 7.145, 8.152], [8.761, 4.717, 10.329], [7.802, 1.743, 10.102], [2.058, 3.404, 5.609], [9.74, 7.282, 9.198], [9.647, 6.115, 10.359], [7.065, 8.916, 10.15], [4.563, 2.6, 8.497], [2.374, 8.224, 11.434], [3.152, 5.214, 12.117], [7.246, 5.018, 10.845], [5.439, 8.671, 7.992], [9.936, 9.442, 11.351], [3.94, 5.146, 5.47], [1.858, 6.798, 5.879], [2.82, 7.909, 9.901], [4.308, 0.776, 6.168], [5.958, 5.973, 11.23], [0.938, 8.968, 11.779], [6.03, 9.64, 9.142], [7.02, 7.79, 6.086], [6.076, 9.808, 12.395], [4.045, 1.174, 12.137], [7.302, 1.797, 8.554], [9.805, 8.761, 9.876], [4.41, 7.724, 5.724], [0.564, 7.515, 6.556], [7.118, 8.705, 11.758], [9.622, 7.086, 5.928], [4.414, 2.258, 5.42], [3.194, 2.226, 11.208], [9.747, 0.572, 11.536], [1.221, 1.483, 9.041], [6.127, 2.892, 8.595], [3.434, 6.524, 6.206], [4.835, 5.301, 12.186], [3.928, 3.719, 7.543], [5.436, 10.142, 5.811], [4.317, 1.161, 7.76], [8.194, 6.815, 6.679], [3.628, 3.622, 5.954], [8.135, 2.38, 7.27], [2.971, 5.31, 10.366], [0.884, 2.815, 6.538], [3.536, 6.479, 7.816], [10.14, 1.59, 9.268], [1.424, 10.497, 6.617], [8.848, 4.271, 8.783], [2.868, 0.084, 5.88], [5.616, 8.594, 6.375], [9.433, 3.428, 11.152], [0.703, 9.109, 6.298], [6.61, 7.212, 12.084], [2.836, 3.47, 12.137], [4.868, 10.251, 10.095], [10.112, 3.799, 6.449], [4.091, 2.699, 9.993], [3.595, 6.506, 9.447], [1.507, 2.741, 8.054], [5.19, 6.545, 9.906], [1.829, 1.254, 15.044], [4.657, 10.231, 11.702], [3.518, 9.162, 12.11], [9.447, 8.753, 20.599], [2.108, 8.73, 20.134], [9.398, 0.711, 22.702], [7.65, 10.095, 22.415], [8.618, 3.399, 16.005], [5.898, 9.773, 24.227], [7.649, 7.371, 22.223], [7.646, 2.122, 22.216], [0.544, 8.058, 16.752], [7.898, 0.854, 18.445], [4.034, 3.928, 19.127], [4.147, 8.625, 23.804], [9.698, 9.643, 16.802], [5.939, 8.304, 16.15], [0.647, 8.627, 23.808], [0.646, 4.848, 22.418], [4.255, 6.337, 18.417], [4.147, 10.096, 22.412], [7.647, 3.372, 23.802], [6.089, 3.613, 20.51], [7.648, 4.846, 22.415], [0.574, 0.631, 18.708], [7.954, 7.346, 20.141], [2.398, 2.08, 24.171], [2.402, 7.331, 24.18], [1.28, 3.592, 19.074], [5.897, 5.96, 22.706], [2.435, 1.196, 20.554], [6.697, 3.489, 16.235], [1.467, 8.105, 14.908], [4.145, 4.848, 22.416], [5.894, 7.332, 24.175], [5.896, 2.08, 24.169], [2.366, 6.148, 20.509], [8.674, 8.862, 12.236], [4.144, 7.372, 22.22], [9.783, 7.825, 18.464], [4.145, 2.122, 22.215], [9.394, 2.079, 24.174], [0.647, 10.097, 22.415], [2.397, 0.711, 22.7], [0.644, 7.374, 22.225], [4.374, 9.147, 19.099], [7.568, 2.182, 19.975], [7.649, 8.624, 23.806], [2.496, 4.969, 18.342], [2.396, 9.773, 24.228], [0.644, 2.124, 22.218], [4.146, 3.372, 23.801], [9.399, 9.771, 24.231], [9.395, 7.329, 24.184], [0.579, 7.361, 20.071], [9.397, 5.962, 22.709], [0.447, 2.138, 20.105], [0.646, 3.375, 23.804], [5.899, 0.709, 22.7], [2.396, 5.963, 22.708], [9.218, 9.944, 18.925], [9.517, 6.104, 20.605], [9.258, 3.238, 19.626], [5.893, 0.974, 20.526], [5.841, 4.951, 19.008], [3.936, 7.506, 20.084], [4.345, 2.219, 20.116], [5.896, 4.521, 24.229], [5.874, 6.509, 20.5], [9.294, 0.898, 20.596], [2.601, 4.38, 16.518], [2.122, 9.461, 17.133], [9.396, 4.52, 24.231], [2.61, 10.286, 18.894], [2.395, 4.521, 24.231], [7.412, 8.736, 18.743], [0.61, 6.345, 13.87], [6.626, 3.16, 18.174], [5.27, 2.701, 15.175], [5.863, 10.237, 17.635], [9.611, 4.598, 17.829], [3.157, 3.134, 14.774], [2.386, 6.816, 12.194], [3.922, 1.213, 18.431], [4.417, 6.749, 15.967], [9.758, 6.789, 15.854], [2.972, 9.856, 15.047], [-0.082, 1.302, 16.284], [7.672, 5.918, 18.654], [2.688, 5.137, 13.753], [7.782, 7.34, 16.829], [1.425, 6.716, 18.114]]}, "notes_on_the_results": {"known_limit": "Where our DFT code holds a lanthanide's 4f shell in the core, it uses pslibrary's PAW files with an added f projector. That projector was set by agreement with VASP, so a repeat in VASP isn't wholly independent. "}, "run_times": ["melt and quench of 2 cells with the learned potential PET-MAD, 64 runs (161 atoms): 2,015 to 6,331 s each on 4 vCPUs (AMD EPYC, Intel Xeon).", "r²SCAN relaxation in our DFT code, 127 runs (161 atoms): 126 to 974 s each on 16 vCPUs (AMD EPYC, Intel Xeon).", "HSE06 single point in our DFT code, 4 runs (161 atoms): 677 to 1,255 s each on 16 vCPUs (AMD EPYC, Intel Xeon)."]}